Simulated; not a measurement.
{"formula": "Cu2SbAs", "space_group": "Amm2", "property": "Bader charges", "method": {"name": "r²SCAN, with Bader's analysis of the density", "program": "our DFT code", "known_error": "In our tests on over 100 crystals, our DFT code's and VASP's mean charges of an element differed by 0.01 e in the median, and by about 0.3 e at most, in perchlorates, where our DFT code's match a calculation with all the electrons."}, "notes": ["Sites are numbered by element in the order of the structure's list, and are given only where an element's atoms differ by 0.05 e or more.", "A Bader charge is not an oxidation state: in a salt it's usually smaller, and in an alloy it also counts how the atoms share the space.", "Our own script averages the atoms' charges, and gives any maximum of the density on a bond between two like atoms of a non-metal or metalloid to those atoms.", "Electrons between the atoms, as in an electride, count as an atom's unless the density has a maximum there.", "The values leave out spin–orbit coupling."], "structure": {"cell": {"a": 4.394, "b": 4.498, "c": 7.779}, "sites": [["Cu", "2a", 0, 0, 0], ["Cu", "2b", 0.5, 0, 0.1545], ["Sb", "2a", 0, 0, 0.3365], ["As", "2b", 0.5, 0, 0.8362]], "relaxed_in": "r²SCAN", "starting_structure": "a calculated one from the Alexandria database"}, "values": {"mean_charges_e": {"Cu": 0.06, "Sb": 0.18, "As": -0.3}, "charges_of_unlike_sites_e": {"Cu1": 0.02, "Cu2": 0.1}, "mean_basin_volumes_Å3": {"Cu": 14.3, "Sb": 25.4, "As": 22.8}}, "ground_state": {"method": "r²SCAN", "program": "our DFT code", "energy_above_hull_meV_per_atom": 95, "magnetic_order": "none"}, "run_times": {"this_property": ["Our DFT code, r²SCAN single point with Bader charges (4 atoms, 2,640 k-points): 48 s on 4 vCPUs (AMD EPYC)."]}}